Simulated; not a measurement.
{"formula": "Sm10S19", "space_group": "P4_2/n", "property": "Bader charges", "method": {"name": "r²SCAN, with Bader's analysis of the density", "program": "our DFT code", "known_error": "In our tests on ten compounds of lanthanides with 4f in the core, our DFT code's charge on the lanthanide was 0.03 to 0.08 e higher than VASP's, and no other element's differed by more."}, "notes": ["Sites are numbered by element in the order of the structure's list, and are given only where an element's atoms differ by 0.05 e or more.", "A Bader charge is not an oxidation state: in a salt it's usually smaller, and in an alloy it also counts how the atoms share the space.", "Our own script averages the atoms' charges, and gives any maximum of the density on a bond between two like atoms of a non-metal or metalloid to those atoms.", "The remaining notes are on the crystal's structure and ground state.", "Sm is calculated as trivalent, with its 4f electrons held in the core, so their moment and levels are left out. Its PAW file is pslibrary's, regenerated with an added f projector that was set by agreement with VASP.", "Sm's empty 4f level may really lie below the conduction band, and narrow the gap."], "values": {"mean_charges_e": {"Sm": 1.95, "S": -1.02}, "charges_of_unlike_sites_e": {"S1": -1.12, "S2": -1.3, "S3": -0.67, "S4": -1.3, "S5": -1.29, "S6": -0.68}, "mean_basin_volumes_Å3": {"Sm": 17.0, "S": 24.0}}, "structure": {"origin_choice": 2, "cell": {"a": 8.839, "c": 16.031}, "sites": [["Sm", "4e", 0.75, 0.25, 0.1147], ["Sm", "8g", 0.0409, 0.1517, 0.3778], ["Sm", "8g", 0.0551, 0.1454, 0.8968], ["S", "2a", 0.25, 0.25, 0.25], ["S", "4e", 0.75, 0.25, 0.4346], ["S", "8g", 0.0297, 0.6962, 0.2507], ["S", "8g", 0.0488, 0.1518, 0.0731], ["S", "8g", 0.0534, 0.1485, 0.5619], ["S", "8g", 0.0755, 0.6131, 0.75]], "relaxed_in": "r²SCAN", "starting_structure": "a measured one from the Crystallography Open Database"}, "ground_state": {"method": "r²SCAN", "program": "our DFT code", "energy_above_hull_meV_per_atom": 0, "magnetic_order_without_4f_moments": "none"}, "notes_on_the_results": {"notes": ["The remaining notes are on the crystal's structure and ground state.", "At its size, the gap in r²SCAN is typically 20 to 40% too narrow, by our tests, and can be under half the real one."]}, "run_times": {"this_property": ["Our DFT code, r²SCAN single point with Bader charges (58 atoms, 36 k-points): 38 s on 16 vCPUs (Intel Xeon)."]}}